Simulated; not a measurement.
{"formula": "AgSbO3", "space_group": "Fd-3m", "property": "relaxed structure and ground state", "method": {"name": "revPBE+D3", "program": "dft", "in_general": "The crystal is relaxed with density functional theory in a plane-wave PAW code, using revPBE+D3, with spin. That is revPBE, a GGA functional, with the D3(BJ) correction for dispersion forces. DFT starts from a learned potential's guess (PET-MAD or PET-OMat) where that lies near the starting structure, and from the starting structure too where the guess goes far. A few collinear magnetic orders are tried wherever a moment survives, and the relaxation keeps the starting symmetry unless such an order lowers it. All this is at 0 K, for perfectly ordered crystals, without zero-point energy, spin–orbit coupling or a Hubbard U."}, "values": {"volume_Å3_per_atom": 13.89, "density_g_per_cm3": 6.64, "formation_energy_eV_per_atom": -0.907, "band_gap_eV": 0.29, "least_direct_gap_eV": 0.29, "magnetic_order": "none"}, "structure": {"origin_choice": 2, "cell": {"a": 10.358}, "sites": [["Ag", "16c", 0, 0, 0], ["Sb", "16d", 0.5, 0.5, 0.5], ["O", "48f", 0.4241, 0.125, 0.125]], "relaxed_in": "revPBE+D3", "starting_structure": "a measured one from the Crystallography Open Database", "before_relaxation": {"space_group": "Fd-3m", "origin_choice": 2, "cell": {"a": 10.244}, "sites": [["Ag", "16c", 0, 0, 0], ["Sb", "16d", 0.5, 0.5, 0.5], ["O", "48f", 0.426, 0.125, 0.125]]}}, "measured": ["Measured at 298 K: a = 10.244 Å (Laurita et al., Inorganic Chemistry, 2013; COD 4336321). The relaxed volume is 3.4% larger. In the measured cell, the relaxed fractional coordinates put every atom within 0.02 Å of its measured place."], "notes_on_the_results": {"notes": ["Relaxed AgSbO₃: space group Fd-3m, 20 atoms in the primitive cell, 13.89 Å³ per atom, 6.64 g/cm³", "Neighbours: Ag has 6 O at 2.57 Å. Sb has 6 O at 1.99 Å [SbO₆ octahedron, angles 85 to 95°]. O has 2 Sb at 1.99 Å (134° apart) and 2 Ag at 2.57 Å. The shortest Ag–Ag distance is 3.66 Å, Ag–Sb 3.66 Å and Sb–Sb 3.66 Å.", "Formation energy: −0.907 eV per atom, from fcc Ag (space group Fm-3m), rhombohedral Sb (space group R-3m) and O₂ molecules.", "Magnetism: no moments. No lower state came from starting with parallel or opposed spins.", "Band gap (revPBE+D3): 0.29 eV, direct, at Γ. The valence bands are as high at L, to within 0.01 eV."]}, "run_times": {"this_calculation": ["revPBE+D3 single point, 5 runs (20 atoms): from 5 s (4×4×4 k-mesh, light settings) to 18 s (4×4×4 k-mesh, spin-polarised) on 4 vCPUs (AMD EPYC), summing to 57 s.", "revPBE+D3 relaxation, 2 runs (20 atoms): 8 s (5×5×5 k-mesh, 2 steps) and 19 s (4×4×4 k-mesh, 6 steps) on 4 vCPUs (AMD EPYC).", "revPBE+D3 single point with band energies, 2 runs (20 atoms, 5×5×5 k-mesh): 10 s (bands at 12 k-points) and 14 s (bands at 33 k-points) on 4 vCPUs (AMD EPYC).", "s-dftd3, D3 dispersion energies at several volumes (20 atoms): 1 s on 4 vCPUs (Intel Xeon).", "Together these used 7.3 vCPU-minutes."]}}